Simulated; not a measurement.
{"formula": "BaRhIn", "space_group": "P2_13", "property": "electric field gradients and quadrupole couplings", "method": {"name": "r²SCAN", "program": "dft", "known_error": "In our tests on 74 crystals, 83 quadrupole couplings of various elements lay typically 10% from the measured ones, and within 25% four times in five, though small ones can be far off."}, "notes": ["The gradients are for atoms at rest. Vzz is the tensor's principal value of largest size. A coupling is the size of eQVzz/h, for the isotope's tabulated quadrupole moment Q (Stone, IAEA, INDC(NDS)-0833, 2021).", "Spin–orbit coupling is left out, which can move the gradients at and beside In. In our tests it moved some heavy elements' by next to nothing, and Bi's in Bi₂Se₃ by over half."], "caution": "Some of these results are doubtful; see the notes after them.", "structure": {"cell": {"a": 7.111}, "sites": [["Ba", "4a", 0.0786, 0.0786, 0.0786], ["Rh", "4a", 0.8175, 0.8175, 0.8175], ["In", "4a", 0.4086, 0.4086, 0.4086]], "relaxed_in": "r²SCAN", "starting_structure": "a calculated one from the Alexandria database"}, "values": {"sites": {"Ba": {"Vzz_1e21_V_per_m2": 0.22, "asymmetry": 0.0, "isotope": "137Ba", "quadrupole_coupling_size_MHz": 1.25, "highest_NQR_line_MHz": 0.626}, "Rh": {"Vzz_1e21_V_per_m2": 4.25, "asymmetry": 0.0}, "In": {"Vzz_1e21_V_per_m2": 18.6, "asymmetry": 0.0, "Vzz_axis": "along ⟨111⟩", "isotope": "115In", "quadrupole_coupling_size_MHz": 347, "highest_NQR_line_MHz": 57.8}}}, "ground_state": {"method": "r²SCAN", "program": "dft", "energy_above_hull_meV_per_atom": 33, "magnetic_order": "none"}, "notes_on_the_results": {"notes": ["Among the atoms of In, Vzz lies along 4 different directions.", "By Löwdin's projections, In's p orbital along the axis of Vzz holds 0.60 electrons, and the two across it 0.68 each on average. These counts move charge from anions to cations, so they compare only between sites with like neighbours, and to about 0.03 electron. In our tests an imbalance of under 0.2 electron followed the gradient poorly.", "At Ba and Rh, a coarser mesh of k-points may change the gradient by up to a quarter, or by 0.04 × 10²¹ V/m² where it is small.", "The remaining notes are on the crystal's structure and ground state.", "The crystal lies 33 meV per atom above another structure of this formula, one from Alexandria in space group P2_1/c."]}, "run_times": {"this_property": ["r²SCAN single point with electric field gradients (12 atoms, 9×9×9 k-mesh): 31 s on 16 vCPUs (Intel Xeon).", "r²SCAN single point with electric field gradients (12 atoms, 250 k-points): 43 s on 4 vCPUs (Intel Xeon).", "r²SCAN single point (12 atoms, 250 k-points): 70 s on 4 vCPUs (Intel Xeon).", "Together these used 16 vCPU-minutes."]}}